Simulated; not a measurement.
{"material": "monolayer ZrSe₃ on MoSi₂(110)", "family": "contacts to monolayer semiconductors", "design": {"channel": "ZrSe3", "contact": "MoSi2", "face": null}, "system": "monolayer ZrSe₃ on MoSi₂(110)", "channel": "ZrSe₃", "contact": "MoSi₂", "contact_structure": "C11b", "contact_face": "(110)", "method": "One unstrained sheet on a slab of the contact, relaxed in r²SCAN+rVV10 by our DFT code, with 0.1 eV of Gaussian smearing, from a structure that the learned potential PET-MAD had chosen and relaxed. The free sheet's HSE06 band edges, with spin–orbit shifts from r²SCAN in VASP, are placed by the electrostatic potential at the sheet's innermost atoms. The values are the cells' weighted mean.", "check_against_measurements": {"summary": "Against published spectra of 18 monolayers on clean conductors (such as those of Bruix et al.), hole barriers were 0.20 eV off (root mean square, and 0.64 at worst), and the change from one channel to another 0.13 eV off, while three monolayer transistors' electron barriers (Xing et al. and Liu et al.) were 0.16 to 0.63 eV under the calculated ones. The change from one contact to another is much less sure: in those spectra it was 0.23 eV off, no better than predicting no change (0.20), and in devices, mostly of thicker flakes that were calculated as one sheet, it was 0.34 eV off against 0.42, a gain that rests on one laboratory's series, with only 5 of 14 large calculated changes measured at half their size or more. One more measured contact gave no result, as its relaxation didn't settle. A later comparison, with one spectrum each of MoSSe, WSSe, PtTe₂, phosphorene, arsenene and PbI₂ (such as that of Sakano et al.), was worse: their hole barriers were 0.38 eV off (0.73 for phosphorene), and a change of channel 0.41 eV, against 0.73 for predicting none. Beyond those, only the dichalcogenides of Mo and W, PtSe₂, InSe and GaSe were compared. The other properties, the metallic compounds and most of the other contacts weren't.", "properties": {"electron barrier": {"bar": "missed, with an error of 0.23 eV in a change of contact in spectra, against 0.20 for predicting no change, though it met the bar in devices and, over all the spectra, for a change of channel", "least_change_taken_as_resolved": "0.45 eV"}, "hole barrier": {"bar": "missed, with an error of 0.23 eV in a change of contact in spectra, against 0.20 for predicting no change, though it met the bar in devices and, over all the spectra, for a change of channel", "least_change_taken_as_resolved": "0.45 eV"}}, "failed": {"a barrier's change between two contacts, against spectra": "an error in a change of 0.23 eV, against a bar of 0.40 and 0.20 for predicting no change, though it beat that against devices"}}, "limits": "This is an ideal, clean and static contact to an undoped sheet, unlike a metal that is evaporated straight onto one. The free sheet's edges are moved rigidly, which leaves out the contact's screening of the gap and the mixing of their states. Barriers read from transistors can be far lower. Only pure Fe, Co and Ni have spin, and no charge density wave is looked for, though a contact's free top layer can relax into one. The sheet can shift one thin slab's work function by up to about 0.3 eV.", "caution": "Some of these results are doubtful; see the notes after them.", "definitions": "The electron barrier is the sheet's conduction edge less the Fermi level, and the hole barrier the Fermi level less its valence edge. The spacing is between the two facing planes of atoms. The work of separation parts the two without letting either relax.", "free_sheet": {"structure": "ZrSe₃ type", "lattice_A": [3.761, 5.448], "ionisation_energy_eV": 5.752, "electron_affinity_eV": 4.528}, "values": {"electron_barrier_eV": 0.241, "hole_barrier_eV": 0.983, "work_function_of_slab_underside_eV": 4.187, "vacuum_level_change_on_adding_sheet_eV": 0.792, "rigid_work_of_separation_J_per_m2": 1.49, "spacing_between_outer_planes_A": 2.656}, "cells": [{"contact_thickness": "4 planes", "contact_strains": [0.0331, -0.0369], "area_A2": 122.95, "weight": 0.5, "values": {"electron_barrier_eV": 0.242, "hole_barrier_eV": 0.982, "work_function_of_slab_underside_eV": 4.205, "vacuum_level_change_on_adding_sheet_eV": 0.765, "rigid_work_of_separation_J_per_m2": 1.477, "spacing_between_outer_planes_A": 2.662}, "largest_force_eV_per_A": 0.037, "structure_from_learned_potential": {"cell_A": [[-7.522, 0.0, 0.0], [-3.761, -16.345, 0.0], [0.0, 0.0, 29.653]], "symbols": ["Zr", "Zr", "Se", "Se", "Se", "Se", "Se", "Se", "Zr", "Zr", "Se", "Se", "Se", "Se", "Se", "Se", "Zr", "Zr", "Se", "Se", "Se", "Se", "Se", "Se", "Zr", "Zr", "Se", "Se", "Se", "Se", "Se", "Se", "Zr", "Zr", "Se", "Se", "Se", "Se", "Se", "Se", "Zr", "Zr", "Se", "Se", "Se", "Se", "Se", "Se", "Mo", "Mo", "Mo", "Mo", "Mo", "Mo", "Mo", "Si", "Si", "Si", "Si", "Si", "Si", "Si", "Si", "Si", "Si", "Si", "Si", "Si", "Si", "Mo", "Mo", "Mo", "Mo", "Mo", "Mo", "Mo", "Si", "Si", "Si", "Si", "Si", "Si", "Si", "Si", "Si", "Si", "Si", "Si", "Si", "Si", "Mo", "Mo", "Mo", "Mo", "Mo", "Mo", "Mo", "Si", "Si", "Si", "Si", "Si", "Si", "Si", "Si", "Si", "Si", "Si", "Si", "Si", "Si", "Mo", "Mo", "Mo", "Mo", "Mo", "Mo", "Mo", "Si", "Si", "Si", "Si", "Si", "Si", "Si", "Si", "Si", "Si", "Si", "Si", "Si", "Si"], "positions_A": [[-15.035, -17.104, 21.026], [-13.139, -14.377, 17.894], [-15.037, -15.656, 16.265], [-13.14, -15.905, 22.62], [-15.037, -12.965, 16.351], [-13.169, -12.874, 22.516], [-15.038, -14.379, 19.857], [-13.14, -11.677, 18.922], [-15.043, -11.683, 20.899], [-13.14, -8.975, 17.897], [-15.038, -10.384, 16.351], [-13.168, -10.513, 22.539], [-15.041, -7.698, 16.273], [-13.146, -7.475, 22.602], [-15.039, -8.981, 19.861], [-13.192, -6.247, 19.02], [-11.274, -17.112, 20.986], [-9.414, -14.378, 17.893], [-11.278, -15.891, 16.379], [-9.406, -15.904, 22.619], [-11.274, -13.055, 16.302], [-9.398, -12.873, 22.517], [-11.276, -14.405, 19.874], [-9.421, -11.678, 18.922], [-11.282, -11.684, 20.92], [-9.417, -8.975, 17.897], [-11.276, -10.3, 16.306], [-9.397, -10.512, 22.539], [-11.278, -7.469, 16.378], [-9.411, -7.475, 22.602], [-11.278, -8.956, 19.879], [-9.364, -6.248, 19.02], [-11.278, -6.255, 20.986], [-9.399, -3.505, 18.095], [-11.279, -4.838, 16.643], [-9.41, -5.115, 22.653], [-11.279, -2.283, 16.385], [-9.382, -1.92, 22.637], [-11.278, -3.493, 20.062], [-9.428, -0.764, 19.02], [-7.517, -6.263, 21.025], [-5.636, -3.506, 18.094], [-7.517, -4.732, 16.383], [-5.626, -5.116, 22.653], [-7.518, -2.18, 16.648], [-5.644, -1.92, 22.638], [-7.516, -3.524, 20.062], [-5.598, -0.765, 19.02], [-7.521, -4.68, 13.761], [-3.76, -2.326, 13.76], [0.0, 0.046, 13.767], [-7.522, -9.346, 13.907], [-3.76, -7.052, 13.768], [-7.522, -14.006, 13.906], [-3.762, -11.674, 13.886], [-2.533, -4.664, 13.782], [-6.294, -2.336, 13.782], [-2.496, -0.06, 13.741], [-2.505, -9.305, 13.736], [-6.256, -6.94, 13.738], [-10.028, -14.04, 13.738], [-6.262, -11.674, 13.714], [-4.988, -4.661, 13.782], [-1.227, -2.334, 13.781], [-5.026, -0.059, 13.738], [-5.016, -9.303, 13.734], [-8.787, -6.937, 13.738], [-5.017, -14.041, 13.735], [-8.782, -11.673, 13.714], [-7.522, -2.335, 11.535], [-3.761, 0.0, 11.535], [-3.761, -14.01, 11.535], [-7.522, -7.005, 11.535], [-3.761, -4.67, 11.535], [-7.522, -11.675, 11.535], [-3.761, -9.34, 11.535], [-2.522, -2.335, 11.542], [-10.044, -16.345, 11.542], [-6.283, -14.01, 11.542], [-2.522, -7.005, 11.542], [-6.283, -4.67, 11.542], [-10.044, -11.675, 11.542], [-6.283, -9.34, 11.542], [-5.0, -2.335, 11.542], [-1.239, 0.0, 11.542], [-8.762, -14.01, 11.542], [-5.0, -7.005, 11.542], [-1.239, -4.67, 11.542], [-5.0, -11.675, 11.542], [-8.762, -9.34, 11.542], [0.0, 0.0, 9.289], [-7.522, -14.01, 9.289], [-3.761, -11.675, 9.289], [-7.522, -4.67, 9.289], [-3.761, -2.335, 9.289], [-7.522, -9.34, 9.289], [-3.761, -7.005, 9.289], [-6.283, -16.345, 9.246], [-10.044, -14.01, 9.246], [-6.283, -11.675, 9.246], [-2.522, -4.67, 9.246], [-6.283, -2.335, 9.246], [-2.522, -9.34, 9.246], [-6.283, -7.005, 9.246], [-8.762, -16.345, 9.246], [-5.0, -14.01, 9.246], [-8.762, -11.675, 9.246], [-5.0, -4.67, 9.246], [-1.239, -2.335, 9.246], [-5.0, -9.34, 9.246], [-8.762, -7.005, 9.246], [-3.761, -14.01, 7.08], [-7.522, -11.675, 7.08], [-3.761, -9.34, 7.08], [-7.522, -2.335, 7.08], [-3.761, 0.0, 7.08], [-7.522, -7.005, 7.08], [-3.761, -4.67, 7.08], [-6.283, -14.01, 7.0], [-10.044, -11.675, 7.0], [-6.283, -9.34, 7.0], [-2.522, -2.335, 7.0], [-6.283, 0.0, 7.0], [-2.522, -7.005, 7.0], [-6.283, -4.67, 7.0], [-8.762, -14.01, 7.0], [-5.0, -11.675, 7.0], [-8.762, -9.34, 7.0], [-5.0, -2.335, 7.0], [-1.239, 0.0, 7.0], [-5.0, -7.005, 7.0], [-1.239, -4.67, 7.0]]}, "structure_after_dft": {"cell_A": [[-7.522, 0.0, 0.0], [-3.761, -16.345, 0.0], [0.0, 0.0, 29.653]], "symbols": ["Zr", "Zr", "Se", "Se", "Se", "Se", "Se", "Se", "Zr", "Zr", "Se", "Se", "Se", "Se", "Se", "Se", "Zr", "Zr", "Se", "Se", "Se", "Se", "Se", "Se", "Zr", "Zr", "Se", "Se", "Se", "Se", "Se", "Se", "Zr", "Zr", "Se", "Se", "Se", "Se", "Se", "Se", "Zr", "Zr", "Se", "Se", "Se", "Se", "Se", "Se", "Mo", "Mo", "Mo", "Mo", "Mo", "Mo", "Mo", "Si", "Si", "Si", "Si", "Si", "Si", "Si", "Si", "Si", "Si", "Si", "Si", "Si", "Si", "Mo", "Mo", "Mo", "Mo", "Mo", "Mo", "Mo", "Si", "Si", "Si", "Si", "Si", "Si", "Si", "Si", "Si", "Si", "Si", "Si", "Si", "Si", "Mo", "Mo", "Mo", "Mo", "Mo", "Mo", "Mo", "Si", "Si", "Si", "Si", "Si", "Si", "Si", "Si", "Si", "Si", "Si", "Si", "Si", "Si", "Mo", "Mo", "Mo", "Mo", "Mo", "Mo", "Mo", "Si", "Si", "Si", "Si", "Si", "Si", "Si", "Si", "Si", "Si", "Si", "Si", "Si", "Si"], "positions_A": [[-15.041, -17.088, 21.034], [-13.16, -14.356, 17.915], [-15.04, -15.674, 16.248], [-13.142, -15.885, 22.6], [-15.042, -12.952, 16.373], [-13.154, -12.872, 22.538], [-15.042, -14.374, 19.907], [-13.171, -11.677, 18.953], [-15.041, -11.677, 20.951], [-13.16, -8.998, 17.916], [-15.041, -10.403, 16.373], [-13.154, -10.482, 22.538], [-15.042, -7.682, 16.251], [-13.142, -7.469, 22.601], [-15.041, -8.981, 19.908], [-13.204, -6.261, 19.018], [-11.28, -17.096, 20.974], [-9.402, -14.357, 17.915], [-11.281, -15.792, 16.411], [-9.418, -15.885, 22.6], [-11.282, -12.932, 16.408], [-9.406, -12.872, 22.538], [-11.28, -14.386, 19.898], [-9.389, -11.678, 18.953], [-11.28, -11.677, 20.932], [-9.401, -8.998, 17.916], [-11.28, -10.422, 16.408], [-9.406, -10.482, 22.538], [-11.281, -7.563, 16.412], [-9.417, -7.469, 22.601], [-11.28, -8.968, 19.898], [-9.355, -6.261, 19.018], [-11.28, -6.258, 20.975], [-9.399, -3.505, 18.15], [-11.279, -4.821, 16.738], [-9.416, -5.083, 22.621], [-11.281, -2.353, 16.408], [-9.382, -1.926, 22.621], [-11.28, -3.48, 20.105], [-9.443, -0.749, 19.017], [-7.518, -6.266, 21.035], [-5.638, -3.506, 18.15], [-7.519, -4.659, 16.408], [-5.621, -5.083, 22.622], [-7.518, -2.19, 16.738], [-5.655, -1.926, 22.621], [-7.519, -3.53, 20.105], [-5.594, -0.749, 19.017], [-7.522, -4.683, 13.742], [-3.761, -2.324, 13.742], [0.0, 0.046, 13.754], [-7.522, -9.386, 13.901], [-3.761, -7.052, 13.754], [-7.522, -13.964, 13.9], [-3.761, -11.675, 13.853], [-2.56, -4.665, 13.781], [-6.321, -2.342, 13.781], [-2.492, -0.11, 13.759], [-2.496, -9.28, 13.738], [-6.253, -6.897, 13.758], [-10.018, -14.072, 13.738], [-6.23, -11.676, 13.698], [-4.962, -4.665, 13.78], [-1.202, -2.342, 13.78], [-5.03, -0.11, 13.757], [-5.025, -9.28, 13.738], [-8.791, -6.897, 13.757], [-5.025, -14.071, 13.738], [-8.814, -11.675, 13.698], [-7.522, -2.335, 11.523], [-3.761, 0.0, 11.523], [-3.761, -14.01, 11.523], [-7.522, -7.005, 11.523], [-3.761, -4.67, 11.523], [-7.522, -11.675, 11.523], [-3.761, -9.34, 11.523], [-2.522, -2.335, 11.532], [-10.044, -16.345, 11.532], [-6.283, -14.01, 11.532], [-2.522, -7.005, 11.532], [-6.283, -4.67, 11.532], [-10.044, -11.675, 11.532], [-6.283, -9.34, 11.532], [-5.0, -2.335, 11.532], [-1.239, 0.0, 11.532], [-8.762, -14.01, 11.532], [-5.0, -7.005, 11.532], [-1.239, -4.67, 11.532], [-5.0, -11.675, 11.532], [-8.762, -9.34, 11.532], [0.0, 0.0, 9.281], [-7.522, -14.01, 9.281], [-3.761, -11.675, 9.281], [-7.522, -4.67, 9.281], [-3.761, -2.335, 9.281], [-7.522, -9.34, 9.281], [-3.761, -7.005, 9.281], [-6.283, -16.345, 9.232], [-10.044, -14.01, 9.232], [-6.283, -11.675, 9.232], [-2.522, -4.67, 9.232], [-6.283, -2.335, 9.232], [-2.522, -9.34, 9.232], [-6.283, -7.005, 9.232], [-8.762, -16.345, 9.232], [-5.0, -14.01, 9.232], [-8.762, -11.675, 9.232], [-5.0, -4.67, 9.232], [-1.239, -2.335, 9.232], [-5.0, -9.34, 9.232], [-8.762, -7.005, 9.232], [-3.761, -14.01, 7.06], [-7.522, -11.675, 7.06], [-3.761, -9.34, 7.06], [-7.522, -2.335, 7.06], [-3.761, 0.0, 7.06], [-7.522, -7.005, 7.06], [-3.761, -4.67, 7.06], [-6.283, -14.01, 6.989], [-10.044, -11.675, 6.989], [-6.283, -9.34, 6.989], [-2.522, -2.335, 6.989], [-6.283, 0.0, 6.989], [-2.522, -7.005, 6.989], [-6.283, -4.67, 6.989], [-8.762, -14.01, 6.989], [-5.0, -11.675, 6.989], [-8.762, -9.34, 6.989], [-5.0, -2.335, 6.989], [-1.239, 0.0, 6.989], [-5.0, -7.005, 6.989], [-1.239, -4.67, 6.989]]}}, {"contact_thickness": "5 planes", "contact_strains": [0.0331, -0.0369], "area_A2": 122.95, "weight": 0.5, "values": {"electron_barrier_eV": 0.24, "hole_barrier_eV": 0.984, "work_function_of_slab_underside_eV": 4.169, "vacuum_level_change_on_adding_sheet_eV": 0.819, "rigid_work_of_separation_J_per_m2": 1.504, "spacing_between_outer_planes_A": 2.65}, "largest_force_eV_per_A": 0.029, "structure_from_learned_potential": {"cell_A": [[-7.522, 0.0, 0.0], [-3.761, -16.345, 0.0], [0.0, 0.0, 31.927]], "symbols": ["Zr", "Zr", "Se", "Se", "Se", "Se", "Se", "Se", "Zr", "Zr", "Se", "Se", "Se", "Se", "Se", "Se", "Zr", "Zr", "Se", "Se", "Se", "Se", "Se", "Se", "Zr", "Zr", "Se", "Se", "Se", "Se", "Se", "Se", "Zr", "Zr", "Se", "Se", "Se", "Se", "Se", "Se", "Zr", "Zr", "Se", "Se", "Se", "Se", "Se", "Se", "Mo", "Mo", "Mo", "Mo", "Mo", "Mo", "Mo", "Si", "Si", "Si", "Si", "Si", "Si", "Si", "Si", "Si", "Si", "Si", "Si", "Si", "Si", "Mo", "Mo", "Mo", "Mo", "Mo", "Mo", "Mo", "Si", "Si", "Si", "Si", "Si", "Si", "Si", "Si", "Si", "Si", "Si", "Si", "Si", "Si", "Mo", "Mo", "Mo", "Mo", "Mo", "Mo", "Mo", "Si", "Si", "Si", "Si", "Si", "Si", "Si", "Si", "Si", "Si", "Si", "Si", "Si", "Si", "Mo", "Mo", "Mo", "Mo", "Mo", "Mo", "Mo", "Si", "Si", "Si", "Si", "Si", "Si", "Si", "Si", "Si", "Si", "Si", "Si", "Si", "Si", "Mo", "Mo", "Mo", "Mo", "Mo", "Mo", "Mo", "Si", "Si", "Si", "Si", "Si", "Si", "Si", "Si", "Si", "Si", "Si", "Si", "Si", "Si"], "positions_A": [[-18.798, -25.694, 23.196], [-16.938, -22.985, 20.173], [-18.798, -24.307, 18.581], [-16.913, -24.522, 24.814], [-18.8, -21.474, 18.654], [-16.93, -21.484, 24.877], [-18.798, -22.966, 22.155], [-16.884, -20.258, 21.294], [-18.797, -20.265, 23.261], [-16.92, -17.515, 20.369], [-18.799, -18.849, 18.919], [-16.928, -19.124, 24.927], [-18.8, -16.291, 18.66], [-16.902, -15.932, 24.913], [-18.797, -17.502, 22.335], [-16.95, -14.774, 21.296], [-15.037, -25.693, 23.174], [-13.138, -22.984, 20.173], [-15.037, -24.392, 18.626], [-13.161, -24.522, 24.814], [-15.041, -21.708, 18.548], [-13.143, -21.484, 24.877], [-15.037, -22.991, 22.136], [-13.19, -20.257, 21.295], [-15.036, -20.273, 23.299], [-13.156, -17.517, 20.368], [-15.038, -18.744, 18.658], [-13.144, -19.125, 24.927], [-15.038, -16.189, 18.924], [-13.165, -15.932, 24.913], [-15.036, -17.534, 22.335], [-13.119, -14.775, 21.296], [-15.033, -14.778, 23.263], [-13.174, -12.045, 20.17], [-15.039, -13.561, 18.655], [-13.166, -13.572, 24.896], [-15.034, -10.724, 18.579], [-13.152, -10.538, 24.792], [-15.035, -12.071, 22.152], [-13.177, -9.343, 21.197], [-11.272, -14.77, 23.303], [-9.376, -12.043, 20.17], [-11.276, -13.319, 18.541], [-9.378, -13.572, 24.896], [-11.274, -10.631, 18.626], [-9.401, -10.538, 24.792], [-11.275, -12.044, 22.133], [-9.374, -9.342, 21.197], [-7.521, -4.716, 16.037], [-3.76, -2.345, 16.032], [0.0, 0.008, 16.031], [-7.522, -9.34, 16.15], [-3.76, -7.011, 16.172], [-7.522, -13.965, 16.036], [-3.761, -11.671, 16.173], [-2.495, -4.604, 16.017], [-6.295, -2.33, 16.062], [-2.534, -0.001, 16.061], [-2.501, -9.339, 15.992], [-6.268, -6.97, 16.015], [-10.018, -14.071, 16.019], [-6.268, -11.706, 16.017], [-5.025, -4.602, 16.017], [-1.226, -2.327, 16.061], [-4.986, 0.001, 16.061], [-5.021, -9.338, 15.992], [-8.776, -6.968, 16.014], [-5.025, -14.07, 16.016], [-8.777, -11.707, 16.014], [-7.522, -2.335, 13.802], [-3.761, 0.0, 13.802], [-3.761, -14.01, 13.802], [-7.522, -7.005, 13.802], [-3.761, -4.67, 13.802], [-7.522, -11.675, 13.802], [-3.761, -9.34, 13.802], [-2.522, -2.335, 13.818], [-10.044, -16.345, 13.818], [-6.283, -14.01, 13.818], [-2.522, -7.005, 13.818], [-6.283, -4.67, 13.818], [-10.044, -11.675, 13.818], [-6.283, -9.34, 13.818], [-5.0, -2.335, 13.818], [-1.239, 0.0, 13.818], [-8.762, -14.01, 13.818], [-5.0, -7.005, 13.818], [-1.239, -4.67, 13.818], [-5.0, -11.675, 13.818], [-8.762, -9.34, 13.818], [0.0, 0.0, 11.555], [-7.522, -14.01, 11.555], [-3.761, -11.675, 11.555], [-7.522, -4.67, 11.555], [-3.761, -2.335, 11.555], [-7.522, -9.34, 11.555], [-3.761, -7.005, 11.555], [-6.283, -16.345, 11.528], [-10.044, -14.01, 11.528], [-6.283, -11.675, 11.528], [-2.522, -4.67, 11.528], [-6.283, -2.335, 11.528], [-2.522, -9.34, 11.528], [-6.283, -7.005, 11.528], [-8.762, -16.345, 11.528], [-5.0, -14.01, 11.528], [-8.762, -11.675, 11.528], [-5.0, -4.67, 11.528], [-1.239, -2.335, 11.528], [-5.0, -9.34, 11.528], [-8.762, -7.005, 11.528], [-3.761, -14.01, 9.292], [-7.522, -11.675, 9.292], [-3.761, -9.34, 9.292], [-7.522, -2.335, 9.292], [-3.761, 0.0, 9.292], [-7.522, -7.005, 9.292], [-3.761, -4.67, 9.292], [-6.283, -14.01, 9.258], [-10.044, -11.675, 9.258], [-6.283, -9.34, 9.258], [-2.522, -2.335, 9.258], [-6.283, 0.0, 9.258], [-2.522, -7.005, 9.258], [-6.283, -4.67, 9.258], [-8.762, -14.01, 9.258], [-5.0, -11.675, 9.258], [-8.762, -9.34, 9.258], [-5.0, -2.335, 9.258], [-1.239, 0.0, 9.258], [-5.0, -7.005, 9.258], [-1.239, -4.67, 9.258], [-3.761, -11.675, 7.088], [-7.522, -9.34, 7.088], [-3.761, -7.005, 7.088], [0.0, 0.0, 7.088], [-7.522, -14.01, 7.088], [-7.522, -4.67, 7.088], [-3.761, -2.335, 7.088], [-6.283, -11.675, 7.0], [-2.522, -9.34, 7.0], [-6.283, -7.005, 7.0], [-6.283, -16.345, 7.0], [-10.044, -14.01, 7.0], [-2.522, -4.67, 7.0], [-6.283, -2.335, 7.0], [-8.762, -11.675, 7.0], [-5.0, -9.34, 7.0], [-8.762, -7.005, 7.0], [-5.0, 0.0, 7.0], [-5.0, -14.01, 7.0], [-5.0, -4.67, 7.0], [-1.239, -2.335, 7.0]]}, "structure_after_dft": {"cell_A": [[-7.522, 0.0, 0.0], [-3.761, -16.345, 0.0], [0.0, 0.0, 31.927]], "symbols": ["Zr", "Zr", "Se", "Se", "Se", "Se", "Se", "Se", "Zr", "Zr", "Se", "Se", "Se", "Se", "Se", "Se", "Zr", "Zr", "Se", "Se", "Se", "Se", "Se", "Se", "Zr", "Zr", "Se", "Se", "Se", "Se", "Se", "Se", "Zr", "Zr", "Se", "Se", "Se", "Se", "Se", "Se", "Zr", "Zr", "Se", "Se", "Se", "Se", "Se", "Se", "Mo", "Mo", "Mo", "Mo", "Mo", "Mo", "Mo", "Si", "Si", "Si", "Si", "Si", "Si", "Si", "Si", "Si", "Si", "Si", "Si", "Si", "Si", "Mo", "Mo", "Mo", "Mo", "Mo", "Mo", "Mo", "Si", "Si", "Si", "Si", "Si", "Si", "Si", "Si", "Si", "Si", "Si", "Si", "Si", "Si", "Mo", "Mo", "Mo", "Mo", "Mo", "Mo", "Mo", "Si", "Si", "Si", "Si", "Si", "Si", "Si", "Si", "Si", "Si", "Si", "Si", "Si", "Si", "Mo", "Mo", "Mo", "Mo", "Mo", "Mo", "Mo", "Si", "Si", "Si", "Si", "Si", "Si", "Si", "Si", "Si", "Si", "Si", "Si", "Si", "Si", "Mo", "Mo", "Mo", "Mo", "Mo", "Mo", "Mo", "Si", "Si", "Si", "Si", "Si", "Si", "Si", "Si", "Si", "Si", "Si", "Si", "Si", "Si"], "positions_A": [[-18.802, -25.685, 23.206], [-16.926, -23.003, 20.189], [-18.802, -24.426, 18.68], [-16.927, -24.486, 24.805], [-18.803, -21.564, 18.682], [-16.939, -21.48, 24.869], [-18.802, -22.976, 22.17], [-16.877, -20.269, 21.286], [-18.801, -20.266, 23.248], [-16.92, -17.512, 20.419], [-18.8, -18.83, 19.009], [-16.938, -19.089, 24.89], [-18.802, -16.357, 18.678], [-16.904, -15.936, 24.89], [-18.801, -17.488, 22.372], [-16.965, -14.757, 21.285], [-15.041, -25.685, 23.222], [-13.157, -23.003, 20.189], [-15.041, -24.408, 18.649], [-13.155, -24.487, 24.805], [-15.041, -21.686, 18.502], [-13.142, -21.48, 24.869], [-15.041, -22.988, 22.176], [-13.204, -20.269, 21.286], [-15.04, -20.274, 23.306], [-13.159, -17.514, 20.419], [-15.041, -18.669, 18.678], [-13.143, -19.089, 24.89], [-15.039, -16.197, 19.009], [-13.177, -15.935, 24.89], [-15.04, -17.538, 22.372], [-13.116, -14.757, 21.285], [-15.04, -14.759, 23.247], [-13.165, -12.023, 20.188], [-15.042, -13.462, 18.681], [-13.178, -13.545, 24.867], [-15.042, -10.601, 18.68], [-13.166, -10.537, 24.807], [-15.041, -12.05, 22.17], [-13.152, -9.34, 21.223], [-11.279, -14.752, 23.305], [-9.396, -12.022, 20.189], [-11.279, -13.34, 18.5], [-9.38, -13.545, 24.867], [-11.281, -10.617, 18.649], [-9.394, -10.538, 24.807], [-11.28, -12.038, 22.176], [-9.408, -9.34, 21.223], [-7.522, -4.714, 16.027], [-3.761, -2.345, 16.016], [-0.0, 0.009, 16.016], [-7.522, -9.34, 16.119], [-3.761, -7.049, 16.175], [-7.522, -13.966, 16.027], [-3.761, -11.63, 16.175], [-2.49, -4.558, 16.043], [-6.319, -2.328, 16.065], [-2.558, -0.007, 16.065], [-2.466, -9.34, 15.98], [-6.258, -6.946, 16.023], [-10.012, -14.122, 16.044], [-6.257, -11.734, 16.023], [-5.032, -4.558, 16.042], [-1.203, -2.328, 16.064], [-4.964, -0.007, 16.064], [-5.055, -9.34, 15.98], [-8.786, -6.946, 16.023], [-5.032, -14.122, 16.042], [-8.786, -11.734, 16.023], [-7.522, -2.335, 13.803], [-3.761, 0.0, 13.803], [-3.761, -14.01, 13.803], [-7.522, -7.005, 13.803], [-3.761, -4.67, 13.803], [-7.522, -11.675, 13.803], [-3.761, -9.34, 13.803], [-2.522, -2.335, 13.81], [-10.044, -16.345, 13.81], [-6.283, -14.01, 13.81], [-2.522, -7.005, 13.81], [-6.283, -4.67, 13.81], [-10.044, -11.675, 13.81], [-6.283, -9.34, 13.81], [-5.0, -2.335, 13.81], [-1.239, 0.0, 13.81], [-8.762, -14.01, 13.81], [-5.0, -7.005, 13.81], [-1.239, -4.67, 13.81], [-5.0, -11.675, 13.81], [-8.762, -9.34, 13.81], [0.0, 0.0, 11.543], [-7.522, -14.01, 11.543], [-3.761, -11.675, 11.543], [-7.522, -4.67, 11.543], [-3.761, -2.335, 11.543], [-7.522, -9.34, 11.543], [-3.761, -7.005, 11.543], [-6.283, -16.345, 11.528], [-10.044, -14.01, 11.528], [-6.283, -11.675, 11.528], [-2.522, -4.67, 11.528], [-6.283, -2.335, 11.528], [-2.522, -9.34, 11.528], [-6.283, -7.005, 11.528], [-8.762, -16.345, 11.528], [-5.0, -14.01, 11.528], [-8.762, -11.675, 11.528], [-5.0, -4.67, 11.528], [-1.239, -2.335, 11.528], [-5.0, -9.34, 11.528], [-8.762, -7.005, 11.528], [-3.761, -14.01, 9.286], [-7.522, -11.675, 9.286], [-3.761, -9.34, 9.286], [-7.522, -2.335, 9.286], [-3.761, 0.0, 9.286], [-7.522, -7.005, 9.286], [-3.761, -4.67, 9.286], [-6.283, -14.01, 9.247], [-10.044, -11.675, 9.247], [-6.283, -9.34, 9.247], [-2.522, -2.335, 9.247], [-6.283, 0.0, 9.247], [-2.522, -7.005, 9.247], [-6.283, -4.67, 9.247], [-8.762, -14.01, 9.247], [-5.0, -11.675, 9.247], [-8.762, -9.34, 9.247], [-5.0, -2.335, 9.247], [-1.239, 0.0, 9.247], [-5.0, -7.005, 9.247], [-1.239, -4.67, 9.247], [-3.761, -11.675, 7.071], [-7.522, -9.34, 7.071], [-3.761, -7.005, 7.071], [0.0, 0.0, 7.071], [-7.522, -14.01, 7.071], [-7.522, -4.67, 7.071], [-3.761, -2.335, 7.071], [-6.283, -11.675, 7.0], [-2.522, -9.34, 7.0], [-6.283, -7.005, 7.0], [-6.283, -16.345, 7.0], [-10.044, -14.01, 7.0], [-2.522, -4.67, 7.0], [-6.283, -2.335, 7.0], [-8.762, -11.675, 7.0], [-5.0, -9.34, 7.0], [-8.762, -7.005, 7.0], [-5.0, 0.0, 7.0], [-5.0, -14.01, 7.0], [-5.0, -4.67, 7.0], [-1.239, -2.335, 7.0]]}}], "notes_on_the_results": {"notes": ["in the second cell, the atoms of the sheet's lowest plane lie from 2.45 to 2.96 Å over the contact's top plane, and the barriers are means over places that differ by up to 0.15 eV", "in the slab's own method the sheet's conduction edge lies at −0.02 eV from the Fermi level, so with 0.1 eV of smearing electrons enter that band and hold the Fermi level there; the electron barrier uses HSE06's edge with its spin–orbit shift, which lies at +0.26 eV from that one", "a bond in the sheet has changed by over 10%, so the barriers only say where the free sheet's edges would lie"]}, "run_times": ["starting structure from the learned potential PET-MAD, 2 runs (132 to 153 atoms): 82 to 89 s each on 16 vCPUs (AMD EPYC, Intel Xeon).", "r²SCAN+rVV10 relaxation in our DFT code, 2 runs (132 to 153 atoms): 733 to 844 s each on 60 vCPUs (AMD EPYC).", "r²SCAN+rVV10 single point in our DFT code, 2 runs (132 to 153 atoms): 175 to 214 s each on 60 vCPUs (AMD EPYC).", "r²SCAN+rVV10 single points on the whole and its two parts in our DFT code, 2 runs (132 to 153 atoms): 366 to 560 s each on 60 vCPUs (AMD EPYC)."]}